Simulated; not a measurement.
{"formula": "W2As3", "space_group": "C2/m", "property": "orbital make-up of the electronic states", "method": {"name": "r²SCAN, with Löwdin's projections of the states", "program": "our DFT code", "known_error": "In our tests on 61 crystals, our DFT code and VASP agreed within 0.05 eV on a centre and 1 point on a share nine times in ten, but another choice of orbitals often changes a share by 10 to 60% of itself, and typically moves a centre by 0.1 eV, or by 0.3 for an early metal's d and 0.7 for a metal's p."}, "notes": ["Our DFT code projects the states on free atoms' orbitals, made orthogonal by Löwdin's method, and our own script averages over energy, so counts and shares are approximate.", "A shell's centre is the mean energy of the middle 80% of its filled states, over all its element's atoms, and its marks are the means around their 10% and 90% points. Its count includes its share of the bonds, so a formally empty shell has one too.", "Energies are from the Fermi level, and states are counted down to −17 eV. A shell may have gaps between its marks, so its centre is a mean and needn't be a level. Weight in a distant band can pull a mark far out, and the centre too.", "Densities of states are of both spins, and are converged to about 5%, except beside narrow peaks and in dips. Those at the Fermi level are averaged over about 0.1 eV, so beside a steep edge they take in its tail.", "The rest of the states lies in shells that aren't named, such as most elements' outer s, or in no orbital, as between the atoms. Most metals' empty p shells aren't projected on, so their neighbours' counts and shares take in part of that weight.", "These states are calculated without spin–orbit coupling, which would split W 5d."], "values": {"filled_shells": {"W 5d": {"electrons_per_atom": 5.1, "centre_eV": -3.03, "lower_mark_eV": -7.5, "upper_mark_eV": -0.8}, "As 4s": {"electrons_per_atom": 1.6, "centre_eV": -11.58, "lower_mark_eV": -13.5, "upper_mark_eV": -6.7}, "As 4p": {"electrons_per_atom": 3.4, "centre_eV": -3.98, "lower_mark_eV": -7.1, "upper_mark_eV": -1.5}}, "states_at_the_fermi_level_per_eV_per_atom": 0.33, "mean_states_per_eV_per_atom_in_ranges_from_the_fermi_level": {"−1.5 to 0 eV": 0.43, "−0.3 to 0 eV": 0.3, "0 to 0.3 eV": 0.34, "0 to 1.5 eV": 0.43}, "shares_at_the_fermi_level_percent": {"W 5d": 63, "As 4p": 31, "As 4s": 3, "the rest": 3}, "states_at_the_fermi_level_per_eV_per_atom_of_its_element": {"W 5d": 0.53, "As 4s": 0.016, "As 4p": 0.17}}, "structure": {"cell": {"a": 13.349, "b": 3.319, "c": 9.614, "beta": 124.84}, "sites": [["W", "4i", 0.1529, 0, 0.3726], ["W", "4i", 0.2522, 0, 0.1274], ["As", "4i", 0.0854, 0, 0.8136], ["As", "4i", 0.3752, 0, 0.4542], ["As", "4i", 0.3942, 0, 0.8688]], "relaxed_in": "r²SCAN", "starting_structure": "a calculated one from the Materials Project"}, "ground_state": {"method": "r²SCAN", "program": "our DFT code", "energy_above_hull_meV_per_atom": 0, "magnetic_order": "none"}, "notes_on_the_results": {"notes": ["Within 1.5 eV of the Fermi level the density of states, per eV and atom and averaged over about 0.1 eV, is highest (0.89) at the lower end of that range. Within 1.5 eV of the Fermi level it is lowest (0.28) at −0.15 eV."]}, "run_times": {"this_property": ["Our DFT code, r²SCAN single point with density of states (10 atoms, 11×11×11 k-mesh, 21×21×21 k-mesh for the density of states): 3.2 min on 16 vCPUs (AMD EPYC)."]}}